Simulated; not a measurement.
{"formula": "Sr4Sb2O", "space_group": "I4/mmm", "property": "dielectric response", "method": {"name": "r²SCAN perturbation theory for the field, and r²SCAN+rVV10 finite displacements for the vibrations, at 0 K", "program": "dft", "known_error": "In our tests against measurements, in r²SCAN, electronic permittivities of main-group and closed-shell compounds were typically 4% too high (65 crystals)."}, "notes": ["In our tests on crystals that have gaps under 1.5 eV and no Pb or Bi, the electronic permittivity was up to 40% off.", "The indices and the reflectance, at normal incidence, hold well below the gap and above the vibrations, and the polarisability is by Clausius and Mossotti's relation. A single permittivity is a mean over directions, and the single index and the reflectance follow from the mean electronic permittivity. The principal indices are listed lowest first, and the birefringence is their spread.", "Tensors have x along a and y in the plane of a and b, and a Born tensor is that of the atom at its site's listed position, with a row for each direction of the field. An element's sites are numbered in the structure's order.", "The listed frequencies are harmonic, at Γ and transverse, with each degenerate set given once. Stability away from Γ wasn't calculated.", "The values leave out spin–orbit coupling.", "The remaining notes are on the crystal's structure and ground state.", "The gap in r²SCAN+rVV10 is typically 20 to 30% too narrow, by our tests.", "With spin–orbit coupling a gap in r²SCAN+rVV10 is usually too narrow, so it needn't be nearer the real one than the gap without."], "caution": "Some of these results are doubtful; see the notes after them.", "structure": {"cell": {"a": 4.957, "c": 17.209}, "sites": [["Sr", "4c", 0, 0.5, 0], ["Sr", "4e", 0, 0, 0.1681], ["Sb", "4e", 0, 0, 0.362], ["O", "2a", 0, 0, 0]], "relaxed_in": "r²SCAN+rVV10", "starting_structure": "a calculated one from the Materials Project"}, "values": {"static_permittivity": null, "electronic_permittivity": 7.2, "ionic_permittivity": null, "refractive_index": 2.68, "principal_refractive_indices": [2.618, 2.717, 2.717], "birefringence": 0.099, "reflectance_below_the_gap": 0.209, "electronic_polarisability_Å3_per_formula_unit": 34.0, "static_permittivity_tensor": null, "electronic_permittivity_tensor": [[7.38, 0, 0], [0, 7.38, 0], [0, 0, 6.85]], "born_charges_e": [{"site": "Sr1", "mean": 2.29, "tensor": [[2.62, 0, 0], [0, 2.09, 0], [0, 0, 2.16]]}, {"site": "Sr2", "mean": 2.37, "tensor": [[2.44, 0, 0], [0, 2.44, 0], [0, 0, 2.24]]}, {"site": "Sb", "mean": -3.11, "tensor": [[-3.14, 0, 0], [0, -3.14, 0], [0, 0, -3.06]]}, {"site": "O", "mean": -3.1, "tensor": [[-3.3, 0, 0], [0, -3.3, 0], [0, 0, -2.68]]}], "infrared_active_frequencies_cm-1": [15, 87, 103, 128, 161, 219, 308], "permittivity_that_each_adds": null, "other_optical_frequencies_cm-1": [72, 95, 103, 111, 125], "highest_polar_longitudinal_frequency_cm-1": 348}, "ground_state": {"method": "r²SCAN+rVV10", "program": "dft", "energy_above_hull_meV_per_atom": 0, "magnetic_order": "none"}, "notes_on_the_results": {"notes": ["The least direct gap is only 1.42 eV in r²SCAN+rVV10, whose gaps are usually too narrow, so the electronic permittivity and the figures that grow with it may be too large. In our tests r²SCAN's ε∞ was 7% above measurement in GaAs, but 29% in Cu₂O, whose band edge has d states.", "The static permittivity is too unsure to count as a result. A polar vibration, at 15 cm⁻¹, is too near zero to tell whether the crystal would distort, since for such a vibration a real frequency under 25 cm⁻¹ can't be told from an imaginary one. As calculated, the static permittivity would be 17.4 in the plane of a and b and 429 along c, with a mean of 155. The polar vibrations' mean frequency, weighted by what each adds and taken over inverse squares, is only roughly 15 cm⁻¹.", "The lowest optical vibration's kinetic energy is 54% Sr and 44% O, and the highest one's 92% O.", "The structure's symmetry forbids piezoelectricity."]}, "run_times": {"this_property": ["r²SCAN+rVV10 finite-difference Γ-point phonons with their ground state, 2 runs (7 atoms): 41 s (100 k-points) and 71 s (392 k-points) on 16 vCPUs (Intel Xeon).", "r²SCAN DFPT permittivity and Born charges with their ground state (7 atoms, 100 k-points, further k-points of its own for the field's response): 16 s on 16 vCPUs (AMD EPYC).", "Together these used 34 vCPU-minutes."]}}